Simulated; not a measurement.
{"formula": "CaPd2In4", "space_group": "Pnma", "property": "orbital make-up of the electronic states", "method": {"name": "r²SCAN, with Löwdin's projections of the states", "program": "our DFT code", "known_error": "In our tests on 61 crystals, our DFT code and VASP agreed within 0.05 eV on a centre and 1 point on a share nine times in ten, but another choice of orbitals often changes a share by 10 to 60% of itself, and typically moves a centre by 0.1 eV, or by 0.3 for an early metal's d and 0.7 for a metal's p."}, "notes": ["Our DFT code projects the states on free atoms' orbitals, made orthogonal by Löwdin's method, and our own script averages over energy, so counts and shares are approximate.", "A shell's centre is the mean energy of the middle 80% of its filled states, over all its element's atoms, and its marks are the means around their 10% and 90% points. Its count includes its share of the bonds, so a formally empty shell has one too.", "Energies are from the Fermi level, and states are counted down to −12 eV, or −17 for In 5s and In 5p. A shell may have gaps between its marks, so its centre is a mean and needn't be a level. Weight in a distant band can pull a mark far out, and the centre too.", "Densities of states are of both spins, and are converged to about 5%, except beside narrow peaks and in dips. Those at the Fermi level are averaged over about 0.1 eV, so beside a steep edge they take in its tail.", "The rest of the states lies in shells that aren't named, such as most elements' outer s, or in no orbital, as between the atoms. Most metals' empty p shells aren't projected on, so their neighbours' counts and shares take in part of that weight.", "The empty d shell of Ca is projected on for the shares, and not for the counts.", "The d shell of Ca is wide enough to take in part of the neighbours' states, so its weight at the Fermi level can be too high.", "These states are calculated without spin–orbit coupling, which would split In 5p."], "values": {"filled_shells": {"Pd 4d": {"electrons_per_atom": 9.4, "centre_eV": -3.25, "lower_mark_eV": -4.4, "upper_mark_eV": -2.1}, "In 5s": {"electrons_per_atom": 1.2, "centre_eV": -5.61, "lower_mark_eV": -8.2, "upper_mark_eV": -1.4}, "In 5p": {"electrons_per_atom": 2.1, "centre_eV": -2.92, "lower_mark_eV": -6.8, "upper_mark_eV": -0.4}}, "states_at_the_fermi_level_per_eV_per_atom": 0.4, "mean_states_per_eV_per_atom_in_ranges_from_the_fermi_level": {"−1.5 to 0 eV": 0.44, "−0.3 to 0 eV": 0.42, "0 to 0.3 eV": 0.41, "0 to 1.5 eV": 0.32}, "shares_at_the_fermi_level_percent": {"In 5p": 56, "Ca 3d": 14, "Pd 4d": 13, "In 5s": 12, "the rest": 6}, "states_at_the_fermi_level_per_eV_per_atom_of_its_element": {"Ca 3d": 0.38, "Pd 4d": 0.18, "In 5s": 0.081, "In 5p": 0.4}}, "structure": {"cell": {"a": 18.293, "b": 4.544, "c": 7.311}, "sites": [["Ca", "4c", 0.1425, 0.25, 0.0406], ["Pd", "4c", 0.2172, 0.25, 0.5496], ["Pd", "4c", 0.4608, 0.25, 0.752], ["In", "4c", 0.0689, 0.25, 0.4874], ["In", "4c", 0.3084, 0.25, 0.2505], ["In", "4c", 0.3136, 0.25, 0.8404], ["In", "4c", 0.4654, 0.25, 0.3611]], "relaxed_in": "r²SCAN", "starting_structure": "a calculated one from the Alexandria database"}, "ground_state": {"method": "r²SCAN", "program": "our DFT code", "energy_above_hull_meV_per_atom": 28, "magnetic_order": "none"}, "notes_on_the_results": {"notes": ["Within 1.5 eV of the Fermi level the density of states, per eV and atom and averaged over about 0.1 eV, is highest (0.49) at −0.55 eV. Within 1.5 eV of the Fermi level it is lowest (0.24) at +1.20 eV."]}, "run_times": {"this_property": ["Our DFT code, r²SCAN single point with density of states, 2 runs (28 atoms, 120 k-points, 540-point k-mesh for the density of states): 2.6 to 4.5 min each on 16 vCPUs (Intel Xeon).", "Of these, the runs added for the analysis of the shells (methods run: r²SCAN) used 42 vCPU-minutes.", "Of these, the runs added for the analysis of the Fermi level (methods run: r²SCAN) used 73 vCPU-minutes.", "A calculation may also rest on runs that weren't added for it."]}}